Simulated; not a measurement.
{"defect": "a vacancy of O", "passivant": "2 F", "place": "0.8 Å into the amorphous SiO₂ from interface 1, the Si face, (0001), of 4H-SiC under SiO₂", "stack": "SiO₂ on the polar faces of 4H-SiC (model 3)", "series": ["the passivants of one O vacancy (at O261, a vacancy of O) in a stack of SiO₂ on the polar faces of 4H-SiC (model 3), by the passivant"], "model": "The clean cell has 280 atoms and is 11.1 × 11.1 Å in the plane. It repeats 15 Å of 4H-SiC and 12 Å of amorphous SiO₂, with no vacuum. In the plane the 4H-SiC has r²SCAN's lattice constant (a = 3.078 Å). The film is one small, fully bonded network of about 2.2 g/cm³, which stands in for the glass. Interface 1 has 11 Si–O bonds to the film, with one C adatom on a hollow between three Si (the H3 site). Interface 2 has six C–Si and three C–O bonds to the film. The cell is one of 48 networks that were annealed by switching bonds under a model of springs, with eight H atoms on chosen sorts of site. The learned potential PET-MAD relaxed the lowest, and r²SCAN chose among eight for a low energy, a clean gap, a small field in the channel and a usual density. The cell was aged until 47 anneals and pushes with PET-MAD proposed nothing that r²SCAN put 0.01 eV lower. r²SCAN then relaxed its atoms and its period. A real interface has many local structures, and this is only one.", "method": "Plane-wave PAW DFT in our DFT code, with waves that fade out about a cutoff of 510 eV and end at 561, the one k-point (¼, ¼, ¼) and 0.01 eV of Gaussian smearing. The meta-GGA r²SCAN and the screened hybrid HSE06 each relaxed all the atoms, at a fixed lattice. The learned potential PET-MAD, which knows no charge, relaxed 48 starts of the bare defect and 52 with the passivant, and proposed their forms. Rough neutral single points, and then the relaxed states' orbitals, suggested which charges could be stable with the Fermi level between about -1.6 and 4.7 eV on HSE06's scale below. No charge past ±4 was tried, nor past ±2 in a cell that differs from the clean one only by an O atom or an added H. r²SCAN relaxed the likeliest forms, and any that were built by rule, with the charge +2, +1, 0, −1 or −2 when bare and +2, +1 or 0 with the passivant. In each charge that the bare defect or the passivated one held, it also relaxed any new form among the lowest two that another learned potential found from those forms and 32 or more distortions. For the bare and the passivated defect that search had two rounds, whose starts and forms are counted together, repeats included. The second had more and other distortions, and handed up to twice as many forms to r²SCAN. HSE06 relaxed the lowest of them, and further starts. Each charge's lowest state was then solved again with a free spin and a search for lower electronic states. A charge counts only if it stays at the defect, and its periodic images are removed by this study's own solution of Komsa and Pasquarello's model for layered dielectrics. The single points are only of the charges that HSE06 holds. So small a cell can't show a shallow level. A layer's band edges are calculated apart, in the same functional on a k-mesh, and lined up by the potential at its inner atoms. They are the bulk material's, and lack a thin layer's confinement, though a monolayer's are those of the lone sheet. A crystal's have r²SCAN's shift from spin–orbit coupling, which nothing else has, and a glass's lie in the tails of its bands. No energy has vibrations or temperature.", "known_errors": "Against 10 measured activation energies of H₂'s reaction with dangling bonds and of the H's loss, with zero-point terms, HSE06 was 0.35 eV off on average (16% of their size). That missed our marks, but beat predicting no change between like cases. The others' mean misses were: HISS 0.36 eV (17%), r²SCAN 0.39 eV (18%). At the Si and Ge of a channel, its barriers counted from H₂ in the gas were on average 0.33 eV too low (21%), and its energies to free an H atom 0.48 eV too high (18%). Some of the measured barriers count from H₂ dissolved in the oxide, which could move that first error by 0.1 eV (6%) either way. Those are all in Si, SiGe, SiC or SiO₂, and no other material's, passivant's or step's energy was checked. r²SCAN's anharmonic X–H stretches were on average 2.6% from 12 measured ones, some of them on free surfaces. That failed our check, as it did no better between like cases than predicting no change. Against 10 measured levels of dangling bonds at Si and SiC under SiO₂, HSE06 was 0.58 eV off on average (28% of the gap). That failed our check, as it did no better between like cases than predicting no change. On Si its +1/0 levels were on average 0.31 eV too low (28%), and its 0/−1 levels 0.13 eV too high (12%). On SiC those of a C adatom over a second-layer C, which may not be the measured centre, were 2.01 eV too high (62%). On the hollow site, which was tried afterwards, its +1/0 level was 0.43 eV too low (13%), and its 0/−1 level 0.92 eV too high (28%). Against 46 measured levels of main-group defects in bulk crystals, placed in the middle of such stacks' channels, HSE06 gave a value for 43, and was 0.13 eV off on average (7% of the gap). That missed our marks, but beat predicting no change between like cases. Against 24 measured levels of transition metals placed likewise, HSE06 was 0.18 eV off on average (13% of the gap). That passed our check. Against 9 measured levels in insulators, which are less surely assigned, HSE06 gave a value for 7, and was 0.54 eV off on average (8% of the insulator's calculated gap), mostly too low. That missed our marks, but beat predicting no change between like cases. Against 36 measured valence offsets at insulators, HSE06 was 0.73 eV off on average (36% of their size), mostly too low. That missed our marks, but beat predicting no change between like cases. HSE06's isotropic hyperfine couplings were a median of 22% from 9 measured ones. That missed our marks, but beat predicting no change between like cases. This stack's HSE06 barrier for holes from 4H-SiC into amorphous SiO₂, at its (0001) face, is 0.30 eV (11%) under the median of 4 laboratories' measurements, which span 1.1 eV. This stack's HSE06 barrier for electrons from the valence edge of 4H-SiC into amorphous SiO₂, at its (0001) face, is 1.05 eV (18%) under one laboratory's measurement. A 4×4 k-mesh moved r²SCAN's formation energies of seven defects by up to 0.03 eV (about 1%) in a stack on Si that is 12 Å wide, and a Si vacancy's by 0.18 eV (about 5%) in one of 11 Å. The search for forms had one round unless the method says two, and it can miss a lower one, above all in a glass. After one round, a harder search put some charge over 0.1 eV lower in r²SCAN in 18 of 70 random defects, by 0.55 eV on average (19% of those formation energies) and up to 1.3. After two, a third round did so in 8 of 50 others, by 0.47 eV on average (23% of those formation energies) and up to 1.0. A state with fewer than two unpaired electrons had our DFT code's light search for lower electronic states, and its standard one lowered none of 180 such states. In 139 defects, VASP's r²SCAN levels on the same structures differed by 0.02 eV on average (0.8% of the first layer's HSE06 gap). In 73 cases drawn at random, a wider search from another seed found a passivated form over 0.1 eV lower in r²SCAN for 21, by up to 3.44 eV (74% of its binding energy). In 69 cases, VASP's r²SCAN binding energy on the same structures differed by 0.03 eV on average (0.5%).", "notes": ["The lone interstitial: In HSE06's charge −1 it brings the new bond Si200–F281.", "Bare: The defect may have further levels in its own layer's wider gap, since a charge whose orbital lies in the bands of 4H-SiC can't be kept on it here.", "Bare: At a level outside the gap of 4H-SiC, one of the two charges would in time give its carrier to those bands. It stays at the defect here, since this thin cell's gap is wider or its own atoms hold it.", "With the passivant: Other charges were tried only in r²SCAN, which gave none that HSE06 took up. This cell can't show a shallow level.", "With the passivant: The defect may have further levels in its own layer's wider gap, since a charge whose orbital lies in the bands of 4H-SiC can't be kept on it here."], "conventions": "Edges, levels and orbitals count from each functional's own valence edge of 4H-SiC, where that layer comes nearest to the bare defect, though a lone interstitial inside that layer counts from the edge at its own place. A built-in field makes that edge vary with depth, which moves any energy that changes the charge. A binding energy is what it takes to remove the passivant, and a reaction energy is negative where passivation gives energy off. An energy at an edge or at mid-gap has the Fermi level there in 4H-SiC, and each defect in its lowest held charge. Atoms keep their numbers in the clean stack, added ones follow those, and z runs across the layers. Each near atom is at its periodic image nearest the defect, so a bond may cross the cell's edge. An IAO charge is an atom's charge in our DFT code's intrinsic atomic orbitals.", "band_edges_eV": {"HSE06": {"4H-SiC": {"valence": 0.0, "conduction": 3.13}, "amorphous SiO₂": {"valence": -2.55, "conduction": 4.92}}, "HISS": {"4H-SiC": {"valence": 0.0, "conduction": 3.67}, "amorphous SiO₂": {"valence": -2.91, "conduction": 5.63}}, "TASK": {"4H-SiC": {"valence": 0.0, "conduction": 2.96}, "amorphous SiO₂": {"valence": -2.34, "conduction": 6.15}}, "r²SCAN": {"4H-SiC": {"valence": 0.0, "conduction": 2.6}, "amorphous SiO₂": {"valence": -2.11, "conduction": 4.26}}, "G₀W₀ from HSE06, in the bulk crystal, on HSE06's scale, with no like correction to the defect's levels": {"known_error": "G₀W₀'s edges aren't shown to be better than the hybrids'. It has no vertex terms or vibrations, its gap of Si is 1.41 eV, or 26% over the 1.12 measured at room temperature, and a start from r²SCAN made seven crystals' gaps 6 to 15% narrower.", "4H-SiC": {"valence": -0.68, "conduction": 3.01}}}, "binding_energy_eV": {"against 2 free F atoms": {"with both in charge 0": {"HSE06": 9.81, "HISS": 10.14, "r²SCAN": 10.37}, "at the valence edge": {"HSE06": 9.81, "HISS": 10.07, "r²SCAN": 10.37}, "at mid-gap": {"HSE06": 9.81, "HISS": 10.14, "r²SCAN": 10.37}, "at the conduction edge": {"HSE06": 9.81, "HISS": 10.14, "r²SCAN": 10.37}}, "against 2 separate atoms of interstitial F, as found at one place 3.1 Å into the amorphous SiO₂": {"at the valence edge, where HSE06 gives that the charge −1": {"HSE06": 7.08, "r²SCAN": 6.23}, "at mid-gap, where HSE06 gives that the charge −1": {"HSE06": 3.95, "r²SCAN": 3.63}, "at the conduction edge, where HSE06 gives that the charge −1": {"HSE06": 0.81, "r²SCAN": 1.03}}}, "reaction_energy_at_mid-gap_eV": {"exchanging atoms with F₂ molecules": {"HSE06": -8.25, "HISS": -8.84, "r²SCAN": -8.66}, "from 2 HF, giving off H₂": {"HSE06": -2.44, "HISS": -2.76, "r²SCAN": -3.02}}, "effect on the gap of 4H-SiC": {"bare, it is neutral across the gap; with the passivant, it is neutral across the gap": ["HSE06", "r²SCAN"], "bare, it has a deep level in the gap; with the passivant, it is neutral across the gap": ["HISS"]}, "lowest_held_charges_as_the_Fermi_level_rises_through_that_gap": {"bare": {"HSE06": ["0"], "HISS": ["+2", "0"], "TASK": ["0"], "r²SCAN": ["0"]}, "passivated": {"HSE06": ["0"], "HISS": ["0"], "r²SCAN": ["0"]}}, "charge_transition_levels_eV": {"bare": {"+2/+1, which are never the lowest together in HSE06": {"HSE06": 0.64, "HISS": 0.92, "TASK": 0.23, "r²SCAN": 0.16}, "+2/0": {"HSE06": -0.22, "HISS": 0.03, "TASK": -0.56, "r²SCAN": -0.62}, "+1/0, which are never the lowest together in HSE06": {"HSE06": -1.09, "HISS": -0.85, "TASK": -1.35, "r²SCAN": -1.39}}, "passivated": "No deep level was found."}, "agreement_of_the_functionals": {"spread_of_the_binding_energy_at_mid-gap": "0.56 eV, or 6% of HSE06's binding energy", "all_give_the_reaction_with_the_elements_one_sign": true, "all_give_one_effect_on_the_gap": false}, "bare_at_mid-gap_in_HSE06": [{"charge": "0", "net_spin_moment_mu_B": 0, "atoms": [{"atom": "Si194", "bonds_angstrom": {"O265": 1.617, "O248": 1.638, "O253": 1.684, "Si166": 2.355}, "bond_angles_degrees": [93.6, 102.0, 112.8, 114.2, 114.4, 120.5], "iao_charge": 1.42, "iao_charge_in_the_clean_stack": 1.81}, {"atom": "Si166", "bonds_angstrom": {"C152": 1.891, "C159": 1.894, "C151": 1.927, "Si194": 2.355}, "bond_angles_degrees": [91.5, 108.2, 109.3, 110.3, 111.8, 123.3], "iao_charge": 0.67, "iao_charge_in_the_clean_stack": 1.26}], "distances_across_the_defect_angstrom": {"Si194–Si166": 2.36}, "new_bonds_angstrom": {"Si166–Si194": 2.36}, "largest_move_of_a_host_atom_angstrom": {"within 5 Å": 0.53, "beyond": 0.15}, "included_correction_for_periodic_images_eV": 0.0}], "passivated_in_HSE06": [{"charge": "0", "net_spin_moment_mu_B": 0, "atoms": [{"atom": "F281", "bonds_angstrom": {"Si194": 1.575}, "iao_charge": -0.54}, {"atom": "F282", "bonds_angstrom": {"Si166": 1.597}, "iao_charge": -0.52}, {"atom": "Si194", "bonds_angstrom": {"F281": 1.575, "O265": 1.603, "O248": 1.627, "O253": 1.654}, "bond_angles_degrees": [104.4, 105.3, 105.8, 107.0, 115.3, 117.8], "iao_charge": 1.88, "iao_charge_in_the_clean_stack": 1.81}, {"atom": "Si166", "bonds_angstrom": {"F282": 1.597, "C159": 1.856, "C152": 1.858, "C151": 1.884}, "bond_angles_degrees": [98.3, 107.7, 109.7, 109.9, 114.1, 116.2], "iao_charge": 1.32, "iao_charge_in_the_clean_stack": 1.26}], "distances_across_the_defect_angstrom": {"Si194–Si166": 3.68}, "new_bonds_angstrom": {"Si166–F282": 1.6, "Si194–F281": 1.58}, "largest_move_of_a_host_atom_angstrom": {"within 5 Å": 0.81, "beyond": 0.07}, "included_correction_for_periodic_images_eV": 0.0, "near_atoms_angstrom": {"Si194": [0.65, 0.59, 0.7], "F282": [-0.78, -0.63, -0.97], "O265": [0.75, -1.0, 0.88], "O248": [-0.89, 1.0, 1.02], "O253": [1.29, 1.25, -0.68], "F281": [1.51, 1.17, 1.88], "Si166": [-0.59, -0.61, -2.55], "Si198": [1.52, -2.24, 0.19], "O271": [-1.78, 2.49, -0.88], "C152": [-0.12, 1.12, -3.04], "O233": [0.59, -3.27, -0.69], "O231": [-0.2, 3.41, 1.08], "C151": [0.78, -1.81, -3.05], "Si178": [-1.42, 2.37, -2.49], "C159": [-2.32, -1.09, -3.04], "O221": [-3.03, -2.8, -0.76], "O269": [2.38, 3.58, 1.07], "O238": [2.25, -1.45, 3.67], "Si180": [-2.72, -2.83, -2.4], "O225": [3.75, 0.73, 3.3], "Si216": [3.05, -0.23, 4.39]}}], "charges_tried_and_not_held_with_the_passivant": {"r²SCAN": {"+2": "a hole lay in the stack's own filled states, wholly or in part", "+1": "a hole lay in the stack's own filled states, wholly or in part"}}, "run_times": ["r²SCAN relaxation in our DFT code, 22 runs (279 to 280 atoms): 40 to 1,090 s each on 16 vCPUs (AMD EPYC, Intel Xeon, Intel Xeon 6975P-C).", "search of the defect's forms with the learned potential PET-MAD, 6 runs (279 to 281 atoms): 294 to 653 s each on 16 vCPUs (AMD EPYC, Intel Xeon).", "r²SCAN single point with a search for lower states in our DFT code, 6 runs (279 to 280 atoms): 90 to 302 s each on 16 vCPUs (AMD EPYC, Intel Xeon).", "r²SCAN rough single points on the proposed forms in our DFT code, 12 runs (279 to 281 atoms): 41 to 168 s each on 16 vCPUs (AMD EPYC, AMD EPYC 9755, Intel Xeon).", "relaxations with a learned potential, and not DFT, 12 runs (279 to 281 atoms): 6 to 29 s each on one shared H100.", "HSE06 relaxation in our DFT code, 6 runs (279 to 280 atoms): 224 to 1,903 s each on 16 vCPUs (AMD EPYC, Intel Xeon).", "HSE06 single point with a search for lower states in our DFT code (280 atoms): 31 s on one H200.", "HSE06 relaxation in our DFT code, 3 runs (279 to 281 atoms): 19 to 34 s each on one H100.", "HSE06 single point with a search for lower states in our DFT code, 6 runs (279 to 281 atoms): 30 to 39 s each on one H100.", "HISS single point with a search for lower states in our DFT code, 5 runs (279 to 281 atoms): 45 to 48 s each on one H100.", "HISS single point with a search for lower states in our DFT code (280 atoms): 70 s on one H200.", "TASK single point with a search for lower states in our DFT code, 4 runs (279 atoms): 11 to 15 s each on one H100.", "TASK single point with a search for lower states in our DFT code (280 atoms): 89 s on 16 vCPUs (AMD EPYC).", "r²SCAN relaxation in our DFT code, 19 runs (280 to 281 atoms): 11 to 46 s each on one H100.", "r²SCAN single point with a search for lower states in our DFT code, 2 runs (281 atoms): 13 to 19 s each on one H100."]}